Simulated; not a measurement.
{"material": "amorphous Hf₀.₉Ga₀.₁O₁.₄₂N₀.₃₅ on 4H-SiC", "family": "amorphous insulators on GaN and silicon carbide", "design": {"channel": "4H-SiC", "host": "Hf", "guest": "Ga", "share": 0.1, "nitrogen": 0.2}, "what": "one periodic stack of amorphous Hf₀.₉Ga₀.₁O₁.₄₂N₀.₃₅ and 4H-SiC(0001), with two interfaces", "formula": "Ga4Hf35C120H24N16O64Si120", "method": "Quenched from the melt with the learned potential PET-MAD, and partly relaxed in r²SCAN with the channel's inner planes held. The barriers use this stack's line-up, HSE06 edges for the channel, and dielectric-dependent PBE0 edges for the vibrating glass. The channel is two mirrored halves, whose backs are capped with hydrogen and face each other across a gap.", "check_against_measurements": {"summary": "Barriers for holes were compared with 18 photoemission values from three groups, mostly of simple oxides on GaN. A change of insulator within one group's values was 0.63 eV off, against 1.03 eV for predicting no change, but among the metal oxides alone it was hardly better than predicting no change. Barriers for electrons failed the same check (1.6 eV off, no better than no change), and oxynitrides, the interface's own dipole and the other properties are unchecked.", "properties": {"barrier for holes": {"bar": "missed, with an error in a change of 0.63 eV, where 0.5 was allowed and predicting no change gives 1.03", "least_change_taken_as_resolved": "0.65 eV"}}, "failed": {"barrier for electrons": "an error in a change of 1.63 eV, against a bar of 0.50 and 1.60 for predicting no change"}}, "known_limit": "Against 12 measured cases on GaN and SiC, ten of this method's conduction edges were within about 0.8 eV, as often high as low. MgO's was about 3 eV too low, and that of an oxide of Al and Ti 1.5 eV too high. So a change in the barrier for electrons between insulators was no better than predicting none.", "caveats": ["By our own rule, a cell is partly crystallised if its cations' strongest Bragg peak is over half a perfect crystal's. Glassy ones have 0.15 to 0.4 of it, and some lie between.", "The hybrid's gaps of these glasses can miss those of real films by about 2 eV either way. Silica's is 9.9 eV against a measured 8.9 (Afanas'ev and Stesmans, 2000), and MgO's barriers on GaN are 2.3 eV for holes and 0.1 for electrons, against a measured 1.2 and 2.8 (Supardan and colleagues, 2019)."], "against_photoemission": "This very pair wasn't compared. In the check's HfO₂ on 4H-SiC, the insulator's conduction edge over the channel's valence edge is 0.23 eV above one group's measured value, and the barrier for holes is 0.57 eV above one group's measured value. Nitrogen moves the valence edge, and this design may miss by another amount.", "quench_ps": 13.8, "partly_crystallised": false, "strongest_bragg_peak_of_the_cations": 0.228, "barriers_ev": {"electrons": 0.823, "holes": 0.779}, "r2scan_gap_at_one_k_point_ev": 0.031, "largest_force_left_ev_angstrom": 0.058, "structure_from_learned_potential": {"lattice_angstrom": [[9.228, 5.328, 0.0], [-9.228, 5.328, 0.0], [0.0, 0.0, 46.062]], "sites_fractional": [["Si", 0.9993, 0.5062, 0.5984], ["Si", 0.1669, 0.8377, 0.5949], ["Si", 0.9984, 0.006, 0.5937], ["Si", 0.169, 0.3435, 0.5956], ["Si", 0.3359, 0.6717, 0.5952], ["Si", 0.3273, 0.1689, 0.5946], ["Si", 0.4949, 0.5035, 0.5954], ["Si", 0.6664, 0.8385, 0.5952], ["Si", 0.4977, 0.005, 0.5955], ["Si", 0.6647, 0.34, 0.5933], ["Si", 0.8337, 0.672, 0.5945], ["Si", 0.832, 0.1714, 0.5951], ["C", 0.1666, 0.6694, 0.5824], ["C", 0.3326, 0.0036, 0.5805], ["C", 0.1636, 0.1727, 0.5803], ["C", 0.3331, 0.5067, 0.5804], ["C", 0.5005, 0.8388, 0.5814], ["C", 0.4967, 0.3365, 0.5808], ["C", 0.6658, 0.6715, 0.5813], ["C", 0.831, 0.0042, 0.5808], ["C", 0.6656, 0.1712, 0.5812], ["C", 0.8349, 0.5051, 0.5811], ["C", 0.0003, 0.8385, 0.5813], ["C", 0.9983, 0.339, 0.5825], ["Si", 0.1661, 0.6662, 0.541], ["Si", 0.3333, 0.0004, 0.5403], ["Si", 0.1662, 0.1679, 0.5402], ["Si", 0.3333, 0.501, 0.5403], ["Si", 0.4999, 0.8339, 0.5406], ["Si", 0.4992, 0.3339, 0.5404], ["Si", 0.6663, 0.6674, 0.5407], ["Si", 0.8328, 0.0007, 0.5402], ["Si", 0.6663, 0.1672, 0.5404], ["Si", 0.8344, 0.5008, 0.5405], ["Si", 0.0003, 0.8343, 0.5404], ["Si", 0.9997, 0.3348, 0.5411], ["C", 0.1667, 0.5, 0.5267], ["C", 0.3333, 0.8333, 0.5267], ["C", 0.1667, 1.0, 0.5267], ["C", 0.3333, 0.3333, 0.5267], ["C", 0.5, 0.6667, 0.5267], ["C", 0.5, 0.1667, 0.5267], ["C", 0.6667, 0.5, 0.5267], ["C", 0.8333, 0.8333, 0.5267], ["C", 0.6667, 1.0, 0.5267], ["C", 0.8333, 0.3333, 0.5267], ["C", 0.0, 0.6667, 0.5267], ["C", 0.0, 0.1667, 0.5267], ["Si", 0.1667, 0.5, 0.4856], ["Si", 0.3333, 0.8333, 0.4856], ["Si", 0.1667, 1.0, 0.4856], ["Si", 0.3333, 0.3333, 0.4856], ["Si", 0.5, 0.6667, 0.4856], ["Si", 0.5, 0.1667, 0.4856], ["Si", 0.6667, 0.5, 0.4856], ["Si", 0.8333, 0.8333, 0.4856], ["Si", 0.6667, 1.0, 0.4856], ["Si", 0.8333, 0.3333, 0.4856], ["Si", 0.0, 0.6667, 0.4856], ["Si", 0.0, 0.1667, 0.4856], ["C", 0.1667, 0.6667, 0.4719], ["C", 0.3333, 0.0, 0.4719], ["C", 0.1667, 0.1667, 0.4719], ["C", 0.3333, 0.5, 0.4719], ["C", 0.5, 0.8333, 0.4719], ["C", 0.5, 0.3333, 0.4719], ["C", 0.6667, 0.6667, 0.4719], ["C", 0.8333, 0.0, 0.4719], ["C", 0.6667, 0.1667, 0.4719], ["C", 0.8333, 0.5, 0.4719], ["C", 0.0, 0.8333, 0.4719], ["C", 0.0, 0.3333, 0.4719], ["Si", 0.1667, 0.6667, 0.4309], ["Si", 0.3333, 0.0, 0.4309], ["Si", 0.1667, 0.1667, 0.4309], ["Si", 0.3333, 0.5, 0.4309], ["Si", 0.5, 0.8333, 0.4309], ["Si", 0.5, 0.3333, 0.4309], ["Si", 0.6667, 0.6667, 0.4309], ["Si", 0.8333, 0.0, 0.4309], ["Si", 0.6667, 0.1667, 0.4309], ["Si", 0.8333, 0.5, 0.4309], ["Si", 0.0, 0.8333, 0.4309], ["Si", 0.0, 0.3333, 0.4309], ["C", 1.0, 0.5, 0.4174], ["C", 0.1667, 0.8333, 0.4174], ["C", 0.0, 0.0, 0.4174], ["C", 0.1667, 0.3333, 0.4174], ["C", 0.3333, 0.6667, 0.4174], ["C", 0.3333, 0.1667, 0.4174], ["C", 0.5, 0.5, 0.4174], ["C", 0.6667, 0.8333, 0.4174], ["C", 0.5, 1.0, 0.4174], ["C", 0.6667, 0.3333, 0.4174], ["C", 0.8333, 0.6667, 0.4174], ["C", 0.8333, 0.1667, 0.4174], ["Si", 1.0, 0.5, 0.3763], ["Si", 0.1667, 0.8333, 0.3763], ["Si", 0.0, 0.0, 0.3763], ["Si", 0.1667, 0.3333, 0.3763], ["Si", 0.3333, 0.6667, 0.3763], ["Si", 0.3333, 0.1667, 0.3763], ["Si", 0.5, 0.5, 0.3763], ["Si", 0.6667, 0.8333, 0.3763], ["Si", 0.5, 1.0, 0.3763], ["Si", 0.6667, 0.3333, 0.3763], ["Si", 0.8333, 0.6667, 0.3763], ["Si", 0.8333, 0.1667, 0.3763], ["C", 0.1667, 0.6667, 0.3626], ["C", 0.3333, 0.0, 0.3626], ["C", 0.1667, 0.1667, 0.3626], ["C", 0.3333, 0.5, 0.3626], ["C", 0.5, 0.8333, 0.3626], ["C", 0.5, 0.3333, 0.3626], ["C", 0.6667, 0.6667, 0.3626], ["C", 0.8333, 0.0, 0.3626], ["C", 0.6667, 0.1667, 0.3626], ["C", 0.8333, 0.5, 0.3626], ["C", 0.0, 0.8333, 0.3626], ["C", 0.0, 0.3333, 0.3626], ["H", 0.1667, 0.6667, 0.3394], ["H", 0.3333, 0.0, 0.3394], ["H", 0.1667, 0.1667, 0.3394], ["H", 0.3333, 0.5, 0.3394], ["H", 0.5, 0.8333, 0.3394], ["H", 0.5, 0.3333, 0.3394], ["H", 0.6667, 0.6667, 0.3394], ["H", 0.8333, 0.0, 0.3394], ["H", 0.6667, 0.1667, 0.3394], ["H", 0.8333, 0.5, 0.3394], ["H", 0.0, 0.8333, 0.3394], ["H", 0.0, 0.3333, 0.3394], ["Si", 0.0038, 0.5046, 0.9988], ["Si", 0.1679, 0.838, 0.0001], ["Si", 0.9975, 0.0012, 0.0014], ["Si", 0.1679, 0.3365, 0.0025], ["Si", 0.3304, 0.6705, 0.001], ["Si", 0.33, 0.1705, 0.9995], ["Si", 0.4987, 0.5053, 0.9997], ["Si", 0.6691, 0.8403, 0.9988], ["Si", 0.5031, 0.0084, 0.9994], ["Si", 0.6671, 0.3377, 0.9995], ["Si", 0.8346, 0.6737, 0.9988], ["Si", 0.8354, 0.1708, 0.9978], ["C", 0.1655, 0.6703, 0.0141], ["C", 0.335, 0.005, 0.0131], ["C", 0.1648, 0.1679, 0.0145], ["C", 0.3336, 0.5051, 0.0146], ["C", 0.5009, 0.8385, 0.0123], ["C", 0.4993, 0.3375, 0.0131], ["C", 0.6671, 0.6719, 0.0128], ["C", 0.8326, 0.0042, 0.0137], ["C", 0.6695, 0.1718, 0.0133], ["C", 0.8355, 0.5052, 0.0118], ["C", 0.0008, 0.8363, 0.0139], ["C", 0.9997, 0.337, 0.0132], ["Si", 0.166, 0.6669, 0.0548], ["Si", 0.3339, 0.001, 0.0544], ["Si", 0.1664, 0.1665, 0.0551], ["Si", 0.3336, 0.501, 0.0551], ["Si", 0.5005, 0.8345, 0.0542], ["Si", 0.4999, 0.334, 0.0543], ["Si", 0.6669, 0.6677, 0.0541], ["Si", 0.8328, 0.0008, 0.0545], ["Si", 0.6673, 0.1675, 0.0543], ["Si", 0.8339, 0.501, 0.0539], ["Si", 1.0, 0.8335, 0.0547], ["Si", 0.9993, 0.3338, 0.0544], ["C", 0.1667, 0.5, 0.0682], ["C", 0.3333, 0.8333, 0.0682], ["C", 0.1667, 1.0, 0.0682], ["C", 0.3333, 0.3333, 0.0682], ["C", 0.5, 0.6667, 0.0682], ["C", 0.5, 0.1667, 0.0682], ["C", 0.6667, 0.5, 0.0682], ["C", 0.8333, 0.8333, 0.0682], ["C", 0.6667, 1.0, 0.0682], ["C", 0.8333, 0.3333, 0.0682], ["C", 0.0, 0.6667, 0.0682], ["C", 0.0, 0.1667, 0.0682], ["Si", 0.1667, 0.5, 0.1093], ["Si", 0.3333, 0.8333, 0.1093], ["Si", 0.1667, 1.0, 0.1093], ["Si", 0.3333, 0.3333, 0.1093], ["Si", 0.5, 0.6667, 0.1093], ["Si", 0.5, 0.1667, 0.1093], ["Si", 0.6667, 0.5, 0.1093], ["Si", 0.8333, 0.8333, 0.1093], ["Si", 0.6667, 1.0, 0.1093], ["Si", 0.8333, 0.3333, 0.1093], ["Si", 0.0, 0.6667, 0.1093], ["Si", 0.0, 0.1667, 0.1093], ["C", 0.1667, 0.6667, 0.123], ["C", 0.3333, 0.0, 0.123], ["C", 0.1667, 0.1667, 0.123], ["C", 0.3333, 0.5, 0.123], ["C", 0.5, 0.8333, 0.123], ["C", 0.5, 0.3333, 0.123], ["C", 0.6667, 0.6667, 0.123], ["C", 0.8333, 0.0, 0.123], ["C", 0.6667, 0.1667, 0.123], ["C", 0.8333, 0.5, 0.123], ["C", 0.0, 0.8333, 0.123], ["C", 0.0, 0.3333, 0.123], ["Si", 0.1667, 0.6667, 0.164], ["Si", 0.3333, 0.0, 0.164], ["Si", 0.1667, 0.1667, 0.164], ["Si", 0.3333, 0.5, 0.164], ["Si", 0.5, 0.8333, 0.164], ["Si", 0.5, 0.3333, 0.164], ["Si", 0.6667, 0.6667, 0.164], ["Si", 0.8333, 0.0, 0.164], ["Si", 0.6667, 0.1667, 0.164], ["Si", 0.8333, 0.5, 0.164], ["Si", 0.0, 0.8333, 0.164], ["Si", 0.0, 0.3333, 0.164], ["C", 1.0, 0.5, 0.1775], ["C", 0.1667, 0.8333, 0.1775], ["C", 0.0, 0.0, 0.1775], ["C", 0.1667, 0.3333, 0.1775], ["C", 0.3333, 0.6667, 0.1775], ["C", 0.3333, 0.1667, 0.1775], ["C", 0.5, 0.5, 0.1775], ["C", 0.6667, 0.8333, 0.1775], ["C", 0.5, 1.0, 0.1775], ["C", 0.6667, 0.3333, 0.1775], ["C", 0.8333, 0.6667, 0.1775], ["C", 0.8333, 0.1667, 0.1775], ["Si", 1.0, 0.5, 0.2187], ["Si", 0.1667, 0.8333, 0.2187], ["Si", 0.0, 0.0, 0.2187], ["Si", 0.1667, 0.3333, 0.2187], ["Si", 0.3333, 0.6667, 0.2187], ["Si", 0.3333, 0.1667, 0.2187], ["Si", 0.5, 0.5, 0.2187], ["Si", 0.6667, 0.8333, 0.2187], ["Si", 0.5, 1.0, 0.2187], ["Si", 0.6667, 0.3333, 0.2187], ["Si", 0.8333, 0.6667, 0.2187], ["Si", 0.8333, 0.1667, 0.2187], ["C", 0.1667, 0.6667, 0.2323], ["C", 0.3333, 0.0, 0.2323], ["C", 0.1667, 0.1667, 0.2323], ["C", 0.3333, 0.5, 0.2323], ["C", 0.5, 0.8333, 0.2323], ["C", 0.5, 0.3333, 0.2323], ["C", 0.6667, 0.6667, 0.2323], ["C", 0.8333, 0.0, 0.2323], ["C", 0.6667, 0.1667, 0.2323], ["C", 0.8333, 0.5, 0.2323], ["C", 0.0, 0.8333, 0.2323], ["C", 0.0, 0.3333, 0.2323], ["H", 0.1667, 0.6667, 0.2556], ["H", 0.3333, 0.0, 0.2556], ["H", 0.1667, 0.1667, 0.2556], ["H", 0.3333, 0.5, 0.2556], ["H", 0.5, 0.8333, 0.2556], ["H", 0.5, 0.3333, 0.2556], ["H", 0.6667, 0.6667, 0.2556], ["H", 0.8333, 0.0, 0.2556], ["H", 0.6667, 0.1667, 0.2556], ["H", 0.8333, 0.5, 0.2556], ["H", 0.0, 0.8333, 0.2556], ["H", 0.0, 0.3333, 0.2556], ["O", 0.4847, 0.5117, 0.9644], ["Hf", 0.1453, 0.1552, 0.939], ["O", 0.9302, 0.7259, 0.7943], ["O", 0.8979, 0.2188, 0.7199], ["N", 0.3002, 0.1467, 0.6305], ["O", 0.7989, 0.3552, 0.7977], ["O", 0.2515, 0.8547, 0.7941], ["O", 0.6816, 0.8569, 0.9626], ["O", 0.1211, 0.1676, 0.8573], ["O", 0.3164, 0.6786, 0.9123], ["O", 0.0275, 0.1494, 0.6766], ["O", 0.1763, 0.3352, 0.9667], ["Hf", 0.2626, 0.3398, 0.8792], ["Hf", 0.8235, 0.8262, 0.9349], ["Hf", 0.9667, 0.6515, 0.8792], ["N", 0.6264, 0.5288, 0.8013], ["O", 0.5825, 0.328, 0.9049], ["O", 0.6584, 0.331, 0.9639], ["Ga", 0.3398, 0.5038, 0.6544], ["Hf", 0.3554, 0.0104, 0.7596], ["O", 0.7383, 0.857, 0.801], ["Hf", 0.4976, 0.8398, 0.6603], ["N", 0.1432, 0.335, 0.9148], ["Hf", 0.3906, 0.2259, 0.7068], ["O", 0.5147, 0.0263, 0.9631], ["O", 0.9497, 0.8258, 0.8544], ["Hf", 0.6155, 0.5102, 0.8868], ["Hf", 0.0711, 0.7032, 0.7725], ["Ga", 0.6619, 0.5249, 0.646], ["O", 0.8254, 0.385, 0.6768], ["Hf", 0.7985, 0.4888, 0.7123], ["O", 0.6107, 0.6696, 0.8538], ["Hf", 0.0084, 0.8397, 0.7063], ["O", 0.7983, 0.6739, 0.9046], ["O", 0.517, 0.2197, 0.7884], ["O", 0.0937, 0.5249, 0.7859], ["O", 0.4533, 0.8392, 0.8539], ["O", 0.9901, 0.9901, 0.9122], ["O", 0.4779, 0.0782, 0.724], ["Hf", 0.2747, 0.5362, 0.7704], ["N", 0.1519, 0.5124, 0.6814], ["N", 0.2856, 0.0001, 0.8546], ["O", 0.8296, 0.8538, 0.6887], ["O", 0.831, 0.6652, 0.6294], ["Ga", 0.1644, 0.1877, 0.6468], ["O", 0.6652, 0.8731, 0.7325], ["O", 0.6697, 0.3524, 0.6287], ["O", 0.6724, 0.8575, 0.6313], ["N", 0.1798, 0.3565, 0.6318], ["O", 0.0993, 0.6615, 0.8487], ["Hf", 0.1584, 0.6971, 0.9344], ["Hf", 0.4468, 0.5179, 0.826], ["N", 0.838, 0.1716, 0.9605], ["Hf", 0.582, 0.8102, 0.7732], ["O", 0.6843, 0.5509, 0.6843], ["N", 0.4496, 0.5226, 0.9037], ["Hf", 0.6675, 0.0306, 0.932], ["Hf", 0.4678, 0.1554, 0.8731], ["O", 0.1339, 0.3711, 0.7454], ["O", 0.2995, 0.3391, 0.6899], ["O", 0.4911, 0.6681, 0.6822], ["Hf", 0.797, 0.7346, 0.8223], ["Hf", 0.9279, 0.3475, 0.7601], ["O", 0.8377, 0.6946, 0.9636], ["Hf", 0.6567, 0.1376, 0.799], ["O", 0.7958, 0.1932, 0.906], ["Hf", 0.6715, 0.196, 0.6574], ["N", 0.494, 0.5069, 0.6318], ["Hf", 0.4812, 0.7224, 0.8836], ["Hf", 0.1009, 0.3254, 0.7025], ["O", 0.308, 0.6931, 0.7434], ["Hf", 0.1905, 0.6871, 0.7083], ["Hf", 0.9546, 0.3334, 0.93], ["O", 0.8208, 0.1671, 0.6309], ["O", 0.0204, 0.51, 0.9625], ["Hf", 0.8358, 0.9997, 0.6612], ["N", 0.317, 0.1674, 0.9622], ["O", 0.7816, 0.5366, 0.8534], ["O", 0.4207, 0.6711, 0.8013], ["O", 0.3062, 0.5144, 0.8551], ["N", 0.1575, 0.8514, 0.7384], ["N", 0.0107, 0.6797, 0.6855], ["Hf", 0.6396, 0.6797, 0.7128], ["O", 0.8271, 0.6857, 0.7302], ["O", 0.3147, 0.6638, 0.9652], ["Hf", 0.2793, 0.8277, 0.8369], ["O", 0.17, 0.832, 0.9648], ["O", 0.8101, 0.139, 0.7729], ["O", 0.1707, 0.8347, 0.6299], ["O", 0.3314, 0.3933, 0.7904], ["N", 0.6711, 0.0263, 0.6815], ["O", 0.3539, 0.6777, 0.6308], ["Hf", 0.3316, 0.5133, 0.9395], ["Hf", 0.677, 0.0791, 0.7288], ["N", 0.532, 0.9742, 0.771], ["O", 0.6106, 0.1781, 0.8412], ["O", 0.9933, 0.5273, 0.9089], ["O", 0.2841, 0.1677, 0.9029], ["O", 0.9912, 0.9963, 0.9655], ["N", 0.4747, 0.3563, 0.8524], ["O", 0.3381, 0.8432, 0.6821], ["O", 0.9879, 0.0159, 0.6291], ["O", 0.4971, 0.1946, 0.6746], ["O", 0.3244, 0.1855, 0.749], ["Ga", 0.0094, 0.5354, 0.6561], ["O", 0.2021, 0.0305, 0.6893], ["Hf", 0.6577, 0.3859, 0.825], ["Hf", 0.3092, 0.9961, 0.6556], ["Hf", 0.111, 0.997, 0.8752], ["O", 0.9891, 0.5456, 0.7373], ["O", 0.5635, 0.4093, 0.7268], ["O", 0.1174, 0.8126, 0.9038], ["O", 0.5069, 0.6011, 0.7506], ["Hf", 0.4912, 0.3855, 0.7682], ["N", 0.4966, 0.0079, 0.6326], ["Hf", 0.4924, 0.1947, 0.9403], ["O", 0.6584, 0.8608, 0.9081], ["O", 0.7406, 0.3078, 0.7382], ["O", 0.5003, 0.056, 0.9091]]}, "structure_after_r2scan": {"lattice_angstrom": [[9.228, 5.328, 0.0], [-9.228, 5.328, 0.0], [0.0, 0.0, 46.062]], "sites_fractional": [["Si", 0.0007, 0.5016, 0.5982], ["Si", 0.1662, 0.8324, 0.5948], ["Si", 0.9987, 0.9994, 0.5932], ["Si", 0.1701, 0.3361, 0.5945], ["Si", 0.3362, 0.6681, 0.5947], ["Si", 0.3302, 0.1634, 0.5949], ["Si", 0.4932, 0.4972, 0.5951], ["Si", 0.6674, 0.8338, 0.5948], ["Si", 0.4992, 0.9992, 0.5956], ["Si", 0.6664, 0.3347, 0.5937], ["Si", 0.8319, 0.6654, 0.5952], ["Si", 0.8338, 0.1654, 0.5952], ["C", 0.1672, 0.6656, 0.5822], ["C", 0.3334, 0.9987, 0.5809], ["C", 0.1653, 0.1666, 0.5804], ["C", 0.3331, 0.5024, 0.5803], ["C", 0.5014, 0.8341, 0.5814], ["C", 0.4982, 0.3324, 0.5812], ["C", 0.6652, 0.6664, 0.5816], ["C", 0.8321, 0.9994, 0.5808], ["C", 0.6671, 0.1669, 0.5817], ["C", 0.8349, 0.5005, 0.5815], ["C", 0.999, 0.8321, 0.5814], ["C", 0.9994, 0.334, 0.5826], ["Si", 0.1663, 0.6658, 0.5409], ["Si", 0.3336, 0.9998, 0.5404], ["Si", 0.1666, 0.1668, 0.54], ["Si", 0.3333, 0.5004, 0.5399], ["Si", 0.5001, 0.8335, 0.5404], ["Si", 0.4995, 0.3332, 0.5403], ["Si", 0.6657, 0.6661, 0.5405], ["Si", 0.8327, 0.9999, 0.5401], ["Si", 0.6666, 0.1665, 0.5405], ["Si", 0.8346, 0.5003, 0.5406], ["Si", 0.9998, 0.8328, 0.5404], ["Si", 0.0001, 0.334, 0.5409], ["C", 0.1667, 0.5, 0.5267], ["C", 0.3333, 0.8333, 0.5267], ["C", 0.1667, 1.0, 0.5267], ["C", 0.3333, 0.3333, 0.5267], ["C", 0.5, 0.6667, 0.5267], ["C", 0.5, 0.1667, 0.5267], ["C", 0.6667, 0.5, 0.5267], ["C", 0.8333, 0.8333, 0.5267], ["C", 0.6667, 1.0, 0.5267], ["C", 0.8333, 0.3333, 0.5267], ["C", 0.0, 0.6667, 0.5267], ["C", 0.0, 0.1667, 0.5267], ["Si", 0.1667, 0.5, 0.4856], ["Si", 0.3333, 0.8333, 0.4856], ["Si", 0.1667, 1.0, 0.4856], ["Si", 0.3333, 0.3333, 0.4856], ["Si", 0.5, 0.6667, 0.4856], ["Si", 0.5, 0.1667, 0.4856], ["Si", 0.6667, 0.5, 0.4856], ["Si", 0.8333, 0.8333, 0.4856], ["Si", 0.6667, 1.0, 0.4856], ["Si", 0.8333, 0.3333, 0.4856], ["Si", 0.0, 0.6667, 0.4856], ["Si", 0.0, 0.1667, 0.4856], ["C", 0.1667, 0.6667, 0.4719], ["C", 0.3333, 0.0, 0.4719], ["C", 0.1667, 0.1667, 0.4719], ["C", 0.3333, 0.5, 0.4719], ["C", 0.5, 0.8333, 0.4719], ["C", 0.5, 0.3333, 0.4719], ["C", 0.6667, 0.6667, 0.4719], ["C", 0.8333, 0.0, 0.4719], ["C", 0.6667, 0.1667, 0.4719], ["C", 0.8333, 0.5, 0.4719], ["C", 0.0, 0.8333, 0.4719], ["C", 0.0, 0.3333, 0.4719], ["Si", 0.1667, 0.6667, 0.4309], ["Si", 0.3333, 0.0, 0.4309], ["Si", 0.1667, 0.1667, 0.4309], ["Si", 0.3333, 0.5, 0.4309], ["Si", 0.5, 0.8333, 0.4309], ["Si", 0.5, 0.3333, 0.4309], ["Si", 0.6667, 0.6667, 0.4309], ["Si", 0.8333, 0.0, 0.4309], ["Si", 0.6667, 0.1667, 0.4309], ["Si", 0.8333, 0.5, 0.4309], ["Si", 0.0, 0.8333, 0.4309], ["Si", 0.0, 0.3333, 0.4309], ["C", 1.0, 0.5, 0.4174], ["C", 0.1667, 0.8333, 0.4174], ["C", 0.0, 0.0, 0.4174], ["C", 0.1667, 0.3333, 0.4174], ["C", 0.3333, 0.6667, 0.4174], ["C", 0.3333, 0.1667, 0.4174], ["C", 0.5, 0.5, 0.4174], ["C", 0.6667, 0.8333, 0.4174], ["C", 0.5, 1.0, 0.4174], ["C", 0.6667, 0.3333, 0.4174], ["C", 0.8333, 0.6667, 0.4174], ["C", 0.8333, 0.1667, 0.4174], ["Si", 1.0, 0.5, 0.3763], ["Si", 0.1667, 0.8333, 0.3763], ["Si", 0.0, 0.0, 0.3763], ["Si", 0.1667, 0.3333, 0.3763], ["Si", 0.3333, 0.6667, 0.3763], ["Si", 0.3333, 0.1667, 0.3763], ["Si", 0.5, 0.5, 0.3763], ["Si", 0.6667, 0.8333, 0.3763], ["Si", 0.5, 1.0, 0.3763], ["Si", 0.6667, 0.3333, 0.3763], ["Si", 0.8333, 0.6667, 0.3763], ["Si", 0.8333, 0.1667, 0.3763], ["C", 0.1667, 0.6667, 0.3626], ["C", 0.3333, 0.0, 0.3626], ["C", 0.1667, 0.1667, 0.3626], ["C", 0.3333, 0.5, 0.3626], ["C", 0.5, 0.8333, 0.3626], ["C", 0.5, 0.3333, 0.3626], ["C", 0.6667, 0.6667, 0.3626], ["C", 0.8333, 0.0, 0.3626], ["C", 0.6667, 0.1667, 0.3626], ["C", 0.8333, 0.5, 0.3626], ["C", 0.0, 0.8333, 0.3626], ["C", 0.0, 0.3333, 0.3626], ["H", 0.1667, 0.6667, 0.3394], ["H", 0.3333, 0.0, 0.3394], ["H", 0.1667, 0.1667, 0.3394], ["H", 0.3333, 0.5, 0.3394], ["H", 0.5, 0.8333, 0.3394], ["H", 0.5, 0.3333, 0.3394], ["H", 0.6667, 0.6667, 0.3394], ["H", 0.8333, 0.0, 0.3394], ["H", 0.6667, 0.1667, 0.3394], ["H", 0.8333, 0.5, 0.3394], ["H", 0.0, 0.8333, 0.3394], ["H", 0.0, 0.3333, 0.3394], ["Si", 0.0039, 0.4996, 0.9989], ["Si", 0.1687, 0.8322, 0.9998], ["Si", 0.9982, 0.9976, 0.0011], ["Si", 0.1667, 0.3312, 0.002], ["Si", 0.3312, 0.6643, 0.0008], ["Si", 0.3322, 0.1665, 0.0], ["Si", 0.5, 0.501, 0.0006], ["Si", 0.6707, 0.8357, 0.9987], ["Si", 0.5034, 0.0027, 0.9997], ["Si", 0.6654, 0.3325, 0.9997], ["Si", 0.8345, 0.6686, 0.9992], ["Si", 0.8349, 0.1675, 0.9985], ["C", 0.1662, 0.6655, 0.0142], ["C", 0.3349, 0.9997, 0.0133], ["C", 0.1651, 0.164, 0.0145], ["C", 0.3327, 0.4994, 0.0147], ["C", 0.5011, 0.8331, 0.0123], ["C", 0.4996, 0.3337, 0.0139], ["C", 0.6676, 0.6679, 0.0133], ["C", 0.833, 0.9999, 0.0139], ["C", 0.668, 0.1672, 0.0138], ["C", 0.8348, 0.5, 0.012], ["C", 0.0017, 0.8324, 0.0138], ["C", 0.9998, 0.3329, 0.0136], ["Si", 0.1664, 0.6664, 0.0547], ["Si", 0.3339, 0.0001, 0.0543], ["Si", 0.1665, 0.1661, 0.055], ["Si", 0.3333, 0.5001, 0.055], ["Si", 0.5007, 0.8336, 0.054], ["Si", 0.5001, 0.3335, 0.0545], ["Si", 0.6672, 0.6675, 0.0542], ["Si", 0.8332, 0.0004, 0.0545], ["Si", 0.6674, 0.167, 0.0544], ["Si", 0.8339, 0.5002, 0.0538], ["Si", 0.0005, 0.8332, 0.0545], ["Si", 0.9997, 0.3334, 0.0544], ["C", 0.1667, 0.5, 0.0682], ["C", 0.3333, 0.8333, 0.0682], ["C", 0.1667, 1.0, 0.0682], ["C", 0.3333, 0.3333, 0.0682], ["C", 0.5, 0.6667, 0.0682], ["C", 0.5, 0.1667, 0.0682], ["C", 0.6667, 0.5, 0.0682], ["C", 0.8333, 0.8333, 0.0682], ["C", 0.6667, 1.0, 0.0682], ["C", 0.8333, 0.3333, 0.0682], ["C", 0.0, 0.6667, 0.0682], ["C", 0.0, 0.1667, 0.0682], ["Si", 0.1667, 0.5, 0.1093], ["Si", 0.3333, 0.8333, 0.1093], ["Si", 0.1667, 1.0, 0.1093], ["Si", 0.3333, 0.3333, 0.1093], ["Si", 0.5, 0.6667, 0.1093], ["Si", 0.5, 0.1667, 0.1093], ["Si", 0.6667, 0.5, 0.1093], ["Si", 0.8333, 0.8333, 0.1093], ["Si", 0.6667, 1.0, 0.1093], ["Si", 0.8333, 0.3333, 0.1093], ["Si", 0.0, 0.6667, 0.1093], ["Si", 0.0, 0.1667, 0.1093], ["C", 0.1667, 0.6667, 0.123], ["C", 0.3333, 0.0, 0.123], ["C", 0.1667, 0.1667, 0.123], ["C", 0.3333, 0.5, 0.123], ["C", 0.5, 0.8333, 0.123], ["C", 0.5, 0.3333, 0.123], ["C", 0.6667, 0.6667, 0.123], ["C", 0.8333, 0.0, 0.123], ["C", 0.6667, 0.1667, 0.123], ["C", 0.8333, 0.5, 0.123], ["C", 0.0, 0.8333, 0.123], ["C", 0.0, 0.3333, 0.123], ["Si", 0.1667, 0.6667, 0.164], ["Si", 0.3333, 0.0, 0.164], ["Si", 0.1667, 0.1667, 0.164], ["Si", 0.3333, 0.5, 0.164], ["Si", 0.5, 0.8333, 0.164], ["Si", 0.5, 0.3333, 0.164], ["Si", 0.6667, 0.6667, 0.164], ["Si", 0.8333, 0.0, 0.164], ["Si", 0.6667, 0.1667, 0.164], ["Si", 0.8333, 0.5, 0.164], ["Si", 0.0, 0.8333, 0.164], ["Si", 0.0, 0.3333, 0.164], ["C", 1.0, 0.5, 0.1775], ["C", 0.1667, 0.8333, 0.1775], ["C", 0.0, 0.0, 0.1775], ["C", 0.1667, 0.3333, 0.1775], ["C", 0.3333, 0.6667, 0.1775], ["C", 0.3333, 0.1667, 0.1775], ["C", 0.5, 0.5, 0.1775], ["C", 0.6667, 0.8333, 0.1775], ["C", 0.5, 1.0, 0.1775], ["C", 0.6667, 0.3333, 0.1775], ["C", 0.8333, 0.6667, 0.1775], ["C", 0.8333, 0.1667, 0.1775], ["Si", 1.0, 0.5, 0.2187], ["Si", 0.1667, 0.8333, 0.2187], ["Si", 0.0, 0.0, 0.2187], ["Si", 0.1667, 0.3333, 0.2187], ["Si", 0.3333, 0.6667, 0.2187], ["Si", 0.3333, 0.1667, 0.2187], ["Si", 0.5, 0.5, 0.2187], ["Si", 0.6667, 0.8333, 0.2187], ["Si", 0.5, 1.0, 0.2187], ["Si", 0.6667, 0.3333, 0.2187], ["Si", 0.8333, 0.6667, 0.2187], ["Si", 0.8333, 0.1667, 0.2187], ["C", 0.1667, 0.6667, 0.2323], ["C", 0.3333, 0.0, 0.2323], ["C", 0.1667, 0.1667, 0.2323], ["C", 0.3333, 0.5, 0.2323], ["C", 0.5, 0.8333, 0.2323], ["C", 0.5, 0.3333, 0.2323], ["C", 0.6667, 0.6667, 0.2323], ["C", 0.8333, 0.0, 0.2323], ["C", 0.6667, 0.1667, 0.2323], ["C", 0.8333, 0.5, 0.2323], ["C", 0.0, 0.8333, 0.2323], ["C", 0.0, 0.3333, 0.2323], ["H", 0.1667, 0.6667, 0.2556], ["H", 0.3333, 0.0, 0.2556], ["H", 0.1667, 0.1667, 0.2556], ["H", 0.3333, 0.5, 0.2556], ["H", 0.5, 0.8333, 0.2556], ["H", 0.5, 0.3333, 0.2556], ["H", 0.6667, 0.6667, 0.2556], ["H", 0.8333, 0.0, 0.2556], ["H", 0.6667, 0.1667, 0.2556], ["H", 0.8333, 0.5, 0.2556], ["H", 0.0, 0.8333, 0.2556], ["H", 0.0, 0.3333, 0.2556], ["O", 0.4888, 0.5058, 0.9657], ["Hf", 0.1541, 0.1365, 0.9384], ["O", 0.9434, 0.6942, 0.7956], ["O", 0.9105, 0.1984, 0.7202], ["N", 0.312, 0.1444, 0.6316], ["O", 0.8211, 0.3334, 0.7986], ["O", 0.2605, 0.8274, 0.794], ["O", 0.6864, 0.8505, 0.9628], ["O", 0.1402, 0.1441, 0.8579], ["O", 0.3322, 0.661, 0.9124], ["O", 0.0341, 0.1328, 0.6765], ["O", 0.1692, 0.3243, 0.9662], ["Hf", 0.2819, 0.3171, 0.8788], ["Hf", 0.8292, 0.8094, 0.9334], ["Hf", 0.9849, 0.631, 0.8789], ["N", 0.6416, 0.5065, 0.8021], ["O", 0.6011, 0.3082, 0.9051], ["O", 0.6483, 0.3188, 0.9646], ["Ga", 0.3307, 0.5062, 0.6547], ["Hf", 0.3649, 0.9789, 0.7597], ["O", 0.7536, 0.835, 0.8022], ["Hf", 0.506, 0.8306, 0.66], ["N", 0.1598, 0.3142, 0.9145], ["Hf", 0.3946, 0.1981, 0.7084], ["O", 0.5158, 0.016, 0.9636], ["O", 0.9682, 0.8032, 0.8549], ["Hf", 0.6325, 0.4899, 0.887], ["Hf", 0.082, 0.673, 0.7726], ["Ga", 0.657, 0.5042, 0.6465], ["O", 0.8335, 0.3656, 0.6775], ["Hf", 0.8016, 0.4632, 0.7133], ["O", 0.628, 0.6478, 0.8543], ["Hf", 0.0133, 0.8167, 0.7066], ["O", 0.8145, 0.6544, 0.9053], ["O", 0.5393, 0.202, 0.7904], ["O", 0.1127, 0.5014, 0.7859], ["O", 0.4738, 0.8202, 0.8538], ["O", 0.007, 0.9655, 0.9124], ["O", 0.4873, 0.0471, 0.7247], ["Hf", 0.2935, 0.5143, 0.769], ["N", 0.1655, 0.4947, 0.6807], ["N", 0.3055, 0.9761, 0.8552], ["O", 0.8367, 0.8355, 0.6884], ["O", 0.8212, 0.655, 0.6302], ["Ga", 0.1689, 0.1737, 0.6467], ["O", 0.6811, 0.8559, 0.7331], ["O", 0.669, 0.3412, 0.6296], ["O", 0.6753, 0.8457, 0.6311], ["N", 0.1901, 0.3457, 0.6314], ["O", 0.1246, 0.6413, 0.8503], ["Hf", 0.1701, 0.6818, 0.9353], ["Hf", 0.4636, 0.4983, 0.8256], ["N", 0.8342, 0.1661, 0.9616], ["Hf", 0.6, 0.7896, 0.7738], ["O", 0.6807, 0.5247, 0.6849], ["N", 0.4667, 0.5016, 0.9048], ["Hf", 0.6744, 0.0135, 0.9323], ["Hf", 0.4885, 0.1363, 0.8724], ["O", 0.1479, 0.3452, 0.7458], ["O", 0.3035, 0.3115, 0.694], ["O", 0.4965, 0.6584, 0.6823], ["Hf", 0.8132, 0.7124, 0.8229], ["Hf", 0.943, 0.3232, 0.7606], ["O", 0.8361, 0.6846, 0.9643], ["Hf", 0.676, 0.1143, 0.8], ["O", 0.8193, 0.1677, 0.9064], ["Hf", 0.6779, 0.1822, 0.6571], ["N", 0.487, 0.4953, 0.6324], ["Hf", 0.4951, 0.6992, 0.8832], ["Hf", 0.1118, 0.3055, 0.703], ["O", 0.316, 0.673, 0.7432], ["Hf", 0.2019, 0.6723, 0.7082], ["Hf", 0.9691, 0.3161, 0.9302], ["O", 0.8277, 0.158, 0.631], ["O", 0.0223, 0.5006, 0.9631], ["Hf", 0.8419, 0.9811, 0.661], ["N", 0.3236, 0.1618, 0.9631], ["O", 0.8001, 0.5152, 0.854], ["O", 0.4346, 0.6489, 0.8012], ["O", 0.3267, 0.4951, 0.8559], ["N", 0.1645, 0.8231, 0.7383], ["N", 0.0148, 0.6565, 0.6862], ["Hf", 0.6479, 0.6643, 0.712], ["O", 0.8305, 0.6618, 0.7302], ["O", 0.3167, 0.6503, 0.9651], ["Hf", 0.2994, 0.8055, 0.8362], ["O", 0.1722, 0.8193, 0.9646], ["O", 0.8261, 0.1154, 0.7734], ["O", 0.1679, 0.8287, 0.63], ["O", 0.3475, 0.3713, 0.7908], ["N", 0.6801, 0.0115, 0.6814], ["O", 0.354, 0.6705, 0.6306], ["Hf", 0.3403, 0.4975, 0.9387], ["Hf", 0.6886, 0.0582, 0.729], ["N", 0.5448, 0.9495, 0.773], ["O", 0.6348, 0.1594, 0.8422], ["O", 0.0105, 0.508, 0.9094], ["O", 0.3023, 0.1451, 0.9044], ["O", 0.9925, 0.9918, 0.9654], ["N", 0.4911, 0.333, 0.853], ["O", 0.3422, 0.828, 0.6815], ["O", 0.9948, 0.0074, 0.6288], ["O", 0.5031, 0.1738, 0.6759], ["O", 0.3365, 0.155, 0.7513], ["Ga", 0.0122, 0.5187, 0.6564], ["O", 0.2076, 0.0073, 0.6905], ["Hf", 0.6801, 0.3663, 0.8247], ["Hf", 0.3138, 0.982, 0.6553], ["Hf", 0.1304, 0.9731, 0.8755], ["O", 0.9948, 0.5191, 0.7377], ["O", 0.5736, 0.3756, 0.7282], ["O", 0.1322, 0.7937, 0.904], ["O", 0.5183, 0.5814, 0.7499], ["Hf", 0.504, 0.3544, 0.7693], ["N", 0.5007, 0.9971, 0.633], ["Hf", 0.4923, 0.1767, 0.9396], ["O", 0.6705, 0.84, 0.9086], ["O", 0.7508, 0.2814, 0.7395], ["O", 0.517, 0.0382, 0.9096]]}, "definitions": "The barrier for holes is the channel's valence edge less the insulator's, and that for electrons is the insulator's conduction edge less the channel's. By our own rule, the glass's valence edge passes over one filled level for every 20 anions, which in oxides usually puts it 0.2 to 0.7 eV under the highest, and with nitrogen can put it further. Its conduction edge passes over up to as many empty levels that are spread over fewer than ten atoms.", "run_times": ["r²SCAN and HSE06 on the channel's crystal (8 atoms): 8 s on 16 vCPUs (Intel Xeon).", "melt, quench and vibrations of the glass with PET-MAD, 6 runs (108 atoms): 1,229 to 2,431 s each on 4 vCPUs (AMD EPYC, Intel Xeon).", "r²SCAN relaxation of the glass in the DFT code, 6 runs (108 atoms): 190 to 1,023 s each on 16 vCPUs (AMD EPYC, Intel Xeon).", "levels of the glass in the DFT code, once with HSE06 and twice with dielectric-dependent PBE0, 6 runs (108 atoms): 527 to 1,532 s each on 16 vCPUs (AMD EPYC, Intel Xeon).", "melt and quench of the insulator on the channel with PET-MAD, 10 runs (287 atoms): 1,191 to 4,056 s each on 16 vCPUs (AMD EPYC).", "r²SCAN relaxation of the stack in the DFT code, 10 runs (383 atoms): 319 to 854 s each on 16 vCPUs (AMD EPYC, Intel Xeon)."]}